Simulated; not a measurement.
{"formula": "BaZnTe2O7", "space_group": "Ama2", "property": "Pockels effect", "method": {"name": "r²SCAN perturbation theory for χ⁽²⁾, the Raman tensors, the Born charges and the vibrations at Γ, in a clamped cell at 0 K and at low optical frequency", "program": "The DFT code, with our own scripts for combining those by Veithen, Gonze and Ghosez's formula", "known_error": "In our tests on ten bulk crystals with gaps over 1.5 eV in r²SCAN, a main entry was typically 16% from the measured one and 0.6 to 1.3 times it, but three or four times off against films of AlN and GaN, and other entries were rougher."}, "notes": ["r is in Voigt's notation, with x, y and z along a, b and c. Symmetry gives the entries that aren't listed, and all change sign in the inverted crystal.", "Each largest value is over all polarisations of the light and directions of the field. The field's sense, which isn't given, is the one that makes r positive, and its parts' signs follow that.", "A field E changes the refractive index n by −n³rE/2.", "r²SCAN can make the gap of an oxide of Zn far too narrow and the electrons' response too large, as in our tests it made ZnO's d₃₃ three times what Zu et al. (arXiv:2304.14532) measured.", "The values leave out spin–orbit coupling.", "The remaining notes are on the crystal's structure and ground state.", "The gap of an oxide of Zn, Cd, In or tetravalent Sn in r²SCAN is often half the real one."], "values": {"largest_r_pm_per_V": 1.32, "largest_n3r_pm_per_V": 10.5, "largest_n3r_over_the_permittivity_along_the_field_pm_per_V": 0.55, "of_the_largest_r": {"light_polarised": "along b", "field": "along c", "electrons_part_pm_per_V": 0.39, "ions_part_pm_per_V": 0.93, "clamped_permittivity_along_the_field": 19.0, "vibrations_that_give_most": [{"frequency_cm-1": 160, "part_pm_per_V": 1.37, "kinetic_energy": "54% on Te, 25% on O and 16% on Zn"}, {"frequency_cm-1": 367, "part_pm_per_V": 0.63, "kinetic_energy": "80% on O and 17% on Te"}, {"frequency_cm-1": 300, "part_pm_per_V": -0.62, "kinetic_energy": "86% on O"}]}, "of_the_largest_n3r": {"light_polarised": "along a", "field": "along c", "refractive_index": 2.011, "r_pm_per_V": 1.29, "electrons_part_pm_per_V": 0.45, "ions_part_pm_per_V": 0.84, "vibrations_that_give_most": [{"frequency_cm-1": 118, "part_pm_per_V": 0.89, "kinetic_energy": "79% on Te and 18% on O"}, {"frequency_cm-1": 87, "part_pm_per_V": 0.74, "kinetic_energy": "91% on Ba"}]}, "r_pm_per_V": {"r23": 1.32, "r13": 1.29, "r51": 0.55, "r42": 0.52, "r33": 0.1}, "electrons_parts_pm_per_V": {"r23": 0.39, "r13": 0.45, "r51": 0.42, "r42": 0.31, "r33": -1.44}, "ions_parts_pm_per_V": {"r23": 0.93, "r13": 0.84, "r51": 0.14, "r42": 0.21, "r33": 1.54}, "refractive_indices_for_light_polarised": {"along a": 2.011, "along b": 1.871, "along c": 2.093}}, "structure": {"cell": {"a": 5.56, "b": 15.405, "c": 7.323}, "sites": [["Ba", "4b", 0.25, 0.2105, 0], ["Zn", "4b", 0.25, 0.1152, 0.4838], ["Te", "4b", 0.25, 0.4223, 0.7385], ["Te", "4b", 0.25, 0.4266, 0.2547], ["O", "4a", 0, 0, 0.1287], ["O", "4b", 0.25, 0.3654, 0.4985], ["O", "4b", 0.25, 0.4841, 0.9669], ["O", "8c", 0.006, 0.1443, 0.6894], ["O", "8c", 0.0061, 0.3442, 0.8092]], "relaxed_in": "r²SCAN", "starting_structure": "a measured one from the Crystallography Open Database"}, "ground_state": {"method": "r²SCAN", "program": "dft", "energy_above_hull_meV_per_atom": 0, "magnetic_order": "none"}, "notes_on_the_results": {"notes": ["The electrons' response keeps r²SCAN's own gap, which is about 2.5 eV on its k-mesh, though a mesh can miss the band edges. The cell is clamped, as above its acoustic resonances, so the part that a piezoelectric strain adds is left out.", "The ratio of n³r to the clamped permittivity along the field is largest for about the same light and field as n³r. That permittivity is 19.0."]}, "run_times": {"this_property": ["r²SCAN DFPT Raman tensors and χ⁽²⁾ with their ground state (22 atoms, 4×4×4 k-mesh, 80-point k-mesh for the density and further k-points of its own for the field's response): 2.4 min on 16 vCPUs (AMD EPYC).", "r²SCAN DFPT Γ-point phonons, permittivity and Born charges with their ground state (22 atoms, 48 k-points, further k-points of its own for the field's response): 2.1 min on 16 vCPUs (AMD EPYC).", "Together these used 72 vCPU-minutes."]}}